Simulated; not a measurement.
{"formula": "C14H9Fe2O7PS2", "space_group": "P-1", "property": "Bader charges", "method": {"name": "r²SCAN+rVV10, with Bader's analysis of the density", "program": "our DFT code", "known_error": "In our tests on over 100 crystals, our DFT code's and VASP's mean charges of an element differed by 0.01 e in the median, and by about 0.3 e at most, in perchlorates, where our DFT code's match a calculation with all the electrons."}, "notes": ["Sites are numbered by element in the order of the structure's list, and are given only where an element's atoms differ by 0.05 e or more.", "A Bader charge is not an oxidation state: in a salt it's usually smaller, and in an alloy it also counts how the atoms share the space.", "Our own script averages the atoms' charges, and gives any maximum of the density on a bond between two like atoms of a non-metal or metalloid to those atoms.", "The remaining notes are on the crystal's structure and ground state.", "In a crystal of molecules, the gap in r²SCAN+rVV10 was typically 35 to 45% narrower than by G₀W₀ in our tests."], "structure": {"cell": {"a": 7.186, "b": 9.108, "c": 13.378, "alpha": 101.8, "beta": 89.4, "gamma": 95.01}, "sites": [["Fe", "2i", 0.1205, 0.2087, 0.1453], ["Fe", "2i", 0.1598, 0.4877, 0.2122], ["H", "2i", 0.0144, 0.161, 0.3892], ["H", "2i", 0.0709, 0.6678, 0.5451], ["H", "2i", 0.2632, 0.0287, 0.4363], ["H", "2i", 0.305, 0.8776, 0.5632], ["H", "2i", 0.3198, 0.4324, 0.6697], ["H", "2i", 0.3458, 0.0006, 0.7476], ["H", "2i", 0.353, 0.2761, 0.7992], ["H", "2i", 0.4208, 0.167, 0.3383], ["H", "2i", 0.4424, 0.6585, 0.6238], ["C", "2i", 0.0288, 0.4665, 0.8552], ["C", "2i", 0.0305, 0.2834, 0.3987], ["C", "2i", 0.0929, 0.8091, 0.9228], ["C", "2i", 0.1208, 0.0291, 0.1753], ["C", "2i", 0.1834, 0.648, 0.3133], ["C", "2i", 0.2466, 0.1742, 0.0294], ["C", "2i", 0.2837, 0.0852, 0.5154], ["C", "2i", 0.2902, 0.2419, 0.5444], ["C", "2i", 0.3059, -0.0015, 0.5878], ["C", "2i", 0.3128, 0.5607, 0.1266], ["C", "2i", 0.3161, 0.3109, 0.6471], ["C", "2i", 0.3308, 0.0676, 0.6902], ["C", "2i", 0.3353, 0.2234, 0.7196], ["C", "2i", 0.4192, 0.289, 0.3495], ["P", "2i", 0.2591, 0.3543, 0.4505], ["O", "2i", 0.1443, 0.4382, 0.905], ["O", "2i", 0.121, 0.913, 0.1963], ["O", "2i", 0.1918, 0.7563, 0.3746], ["O", "2i", 0.2317, 0.8177, 0.9658], ["O", "2i", 0.2782, 0.5198, 0.4911], ["O", "2i", 0.3212, 0.1459, 0.9527], ["O", "2i", 0.4104, 0.6089, 0.071], ["S", "2i", 0.0398, 0.6714, 0.7206], ["S", "2i", 0.382, 0.3319, 0.2245]], "relaxed_in": "r²SCAN+rVV10", "starting_structure": "a measured one from the Crystallography Open Database"}, "values": {"mean_charges_e": {"Fe": 0.79, "H": 0.09, "C": 0.25, "P": 3.22, "O": -1.23, "S": -0.26}, "charges_of_unlike_sites_e": {"H1": 0.08, "H2": 0.16, "H3": 0.06, "H4": 0.07, "H5": 0.07, "H6": 0.05, "H7": 0.09, "H8": 0.07, "H9": 0.14, "C1": 1.0, "C2": -0.81, "C3": 1.0, "C4": 0.98, "C5": 1.02, "C6": 1.01, "C7": -0.04, "C8": -0.7, "C9": -0.04, "C10": 1.03, "C11": -0.03, "C12": -0.05, "C13": -0.02, "C14": -0.8, "O1": -1.2, "O2": -1.2, "O3": -1.2, "O4": -1.18, "O5": -1.51, "O6": -1.18, "O7": -1.17}, "mean_basin_volumes_Å3": {"Fe": 9.6, "H": 5.9, "C": 11.0, "P": 4.9, "O": 19.6, "S": 24.2}}, "ground_state": {"method": "r²SCAN+rVV10", "program": "our DFT code", "energy_above_hull_meV_per_atom": 326, "magnetic_order": "none"}, "notes_on_the_results": {"notes": ["The basins leave out 2% of the cell, where the density is under 0.001 electrons per bohr³."]}, "run_times": {"this_property": ["Our DFT code, r²SCAN+rVV10 single point with Bader charges (70 atoms, 60 k-points): 2.0 min on 16 vCPUs (Intel Xeon)."]}}